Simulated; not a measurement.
{"formula": "C14H14Cl2N4Zn", "space_group": "P2_1", "property": "Bader charges", "method": {"name": "r²SCAN+rVV10, with Bader's analysis of the density", "program": "our DFT code", "known_error": "In our tests on over 100 crystals, our DFT code's and VASP's mean charges of an element differed by 0.01 e in the median, and by about 0.3 e at most, in perchlorates, where our DFT code's match a calculation with all the electrons."}, "notes": ["Sites are numbered by element in the order of the structure's list, and are given only where an element's atoms differ by 0.05 e or more.", "A Bader charge is not an oxidation state: in a salt it's usually smaller, and in an alloy it also counts how the atoms share the space.", "Our own script averages the atoms' charges, and gives any maximum of the density on a bond between two like atoms of a non-metal or metalloid to those atoms.", "The remaining notes are on the crystal's structure and ground state.", "The gap in r²SCAN+rVV10 is typically 20 to 30% too narrow, by our tests."], "structure": {"cell": {"a": 7.494, "b": 10.89, "c": 8.915, "beta": 96.53}, "sites": [["Zn", "2a", 0.1918, -0.0004, 0.2996], ["C", "2a", 0.0547, 0.279, 0.7532], ["C", "2a", 0.1445, 0.4775, 0.231], ["C", "2a", 0.1459, 0.5524, 0.9638], ["C", "2a", 0.1966, 0.489, 0.3849], ["C", "2a", 0.1981, 0.2351, 0.8521], ["C", "2a", 0.2101, 0.5586, 0.1296], ["C", "2a", 0.2469, 0.3323, 0.9476], ["C", "2a", 0.2565, 0.9563, 0.6284], ["C", "2a", 0.3122, 0.5824, 0.439], ["C", "2a", 0.3273, 0.6519, 0.1844], ["C", "2a", 0.3567, 0.8917, 0.7437], ["C", "2a", 0.3773, 0.6649, 0.3389], ["C", "2a", 0.4642, 0.814, 0.6701], ["C", "2a", 0.4993, 0.7681, 0.3993], ["N", "2a", 0.0173, 0.3952, 0.7871], ["N", "2a", 0.1361, 0.4266, 0.9069], ["N", "2a", 0.2977, 0.9198, 0.4933], ["N", "2a", 0.4265, 0.8333, 0.521], ["H", "2a", 0.0234, 0.7336, 0.3399], ["H", "2a", 0.0103, 0.5907, 0.9422], ["H", "2a", 0.0536, 0.404, 0.1908], ["H", "2a", 0.1459, 0.4246, 0.4624], ["H", "2a", 0.1576, 0.0275, 0.6334], ["H", "2a", 0.2329, 0.6058, 0.898], ["H", "2a", 0.2588, 0.1453, 0.8568], ["H", "2a", 0.3498, 0.5916, 0.5597], ["H", "2a", 0.353, 0.9025, 0.8636], ["H", "2a", 0.3508, 0.3415, 0.0406], ["H", "2a", 0.3772, 0.7167, 0.1064], ["H", "2a", 0.3694, 0.2335, 0.5529], ["H", "2a", 0.4352, 0.2473, 0.2887], ["H", "2a", 0.4805, 0.3343, 0.689], ["Cl", "2a", 0.0778, 0.1775, 0.3696], ["Cl", "2a", 0.3943, 0.0206, 0.1349]], "relaxed_in": "r²SCAN+rVV10", "starting_structure": "a measured one from the Crystallography Open Database"}, "values": {"mean_charges_e": {"Zn": 1.21, "C": 0.16, "N": -0.84, "H": 0.09, "Cl": -0.7}, "charges_of_unlike_sites_e": {"C1": 0.47, "C2": -0.05, "C3": 0.35, "C4": -0.03, "C5": 0.0, "C6": -0.02, "C7": 0.42, "C8": 0.47, "C9": -0.04, "C10": -0.03, "C11": -0.01, "C12": -0.03, "C13": 0.41, "C14": 0.33, "H1": 0.13, "H2": 0.08, "H3": 0.07, "H4": 0.07, "H5": 0.11, "H6": 0.08, "H7": 0.1, "H8": 0.06, "H9": 0.11, "H10": 0.12, "H11": 0.05, "H12": 0.1, "H13": 0.15, "H14": 0.09}, "mean_basin_volumes_Å3": {"Zn": 11.7, "C": 10.2, "N": 11.3, "H": 6.2, "Cl": 34.1}}, "ground_state": {"method": "r²SCAN+rVV10", "program": "our DFT code", "energy_above_hull_meV_per_atom": 222, "magnetic_order": "none"}, "run_times": {"this_property": ["Our DFT code, r²SCAN+rVV10 single point with Bader charges (70 atoms, 60 k-points): 76 s on 16 vCPUs (AMD EPYC)."]}}